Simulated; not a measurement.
{"formula": "KTcP", "space_group": "P4/nmm", "property": "band gap", "method": {"name": "HSE06, without phonons or spin–orbit coupling", "program": "dft", "known_error": "In our tests HSE06 closed several narrow gaps, of up to 0.3 eV, and an optical one of 0.75 eV. A zero can also be false where the real crystal has a lower symmetry."}, "structure": {"origin_choice": 2, "cell": {"a": 3.934, "c": 10.404}, "sites": [["K", "2c", 0.25, 0.25, 0.2917], ["Tc", "2a", 0.75, 0.25, 0], ["P", "2c", 0.25, 0.25, 0.8713]], "relaxed_in": "r²SCAN+rVV10", "starting_structure": "a calculated one from the Open Quantum Materials Database"}, "values": {"band_gap_eV": 0.0}, "ground_state": {"method": "r²SCAN+rVV10", "program": "dft", "energy_above_hull_meV_per_atom": 16, "band_gap_eV": 0.0, "magnetic_order": "none"}, "run_times": {"this_property": ["HSE06 single point with band energies (6 atoms, 147 k-points, bands at 9 k-points): 32 s on 16 vCPUs (Intel Xeon)."]}}